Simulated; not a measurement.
{"defect": "Sn in place of Si", "place": "2.0 Å into the Si from interface 1, the (001) interface of Si₀.₇₅Ge₀.₂₅ under Si", "stack": "Si₀.₇₅Ge₀.₂₅ on Si(001)", "series": ["an impurity on one Si site of Si (at atom Si140) in a stack of Si₀.₇₅Ge₀.₂₅ on Si(001), by its element"], "model": "The clean cell has 240 atoms and is 12.2 × 12.2 Å in the plane. It repeats 17 Å of Si₀.₇₅Ge₀.₂₅ and 16 Å of Si, with no vacuum. The cell is a coherent (001) superlattice of 17 Å of Si₀.₇₅Ge₀.₂₅ and 16 Å of Si, with Si's r²SCAN lattice constant in the plane (a = 5.444 Å). The Si₀.₇₅Ge₀.₂₅ is compressed by 0.9%. The alloy is quasi-random, with nearly its mean composition in each plane, and its band edges are those of a small cell that was chosen to match larger random ones'. It was built from the ideal lattices, and r²SCAN relaxed its atoms and, with the alloy ordered, its period.", "method": "Plane-wave PAW DFT in our DFT code, with waves that fade out about a cutoff of 510 eV and end at 561, the one k-point (¼, ¼, ¼) and 0.01 eV of Gaussian smearing. The meta-GGA r²SCAN and the screened hybrid HSE06 each relaxed all the atoms, at a fixed lattice. The learned potential PET-MAD, which knows no charge, relaxed 46 starts near this site and proposed 6 forms. Rough neutral single points, and then the relaxed states' orbitals, suggested which charges could be stable with the Fermi level between about -0.3 and 1.1 eV on HSE06's scale below. No charge past ±4 was tried, nor past ±2 in a cell that differs from the clean one only by an O atom or an added H. r²SCAN relaxed the likeliest forms, and some that were built by rule, with the charge +2, +1 or 0. In each charge that it held, it also relaxed any new form among the lowest two that another learned potential found from those forms and 32 or more distortions. That search had two rounds, whose starts and forms are counted together, repeats included. The second had more and other distortions, and handed up to twice as many forms to r²SCAN. HSE06 relaxed the lowest of them and further starts, with the charge 0. Each charge's lowest state was then solved again, in every functional, with a free spin and a search for lower electronic states. A charge counts only if it stays at the defect. Its periodic images are removed by this study's own solution of Komsa and Pasquarello's model, with a Gaussian charge and a fitted dipole between layers of calculated permittivity, lined up at the far atoms. As a check, HSE06 relaxed each state again in a cell of twice the area, without that search. A layer's band edges are calculated apart, in the same functional on a k-mesh, and lined up by the potential at its inner atoms. They are the bulk material's, and lack a thin layer's confinement, though a monolayer's are those of the lone sheet. A crystal's have r²SCAN's shift from spin–orbit coupling, which nothing else has, and a glass's lie in the tails of its bands. No energy has vibrations or temperature.", "known_errors": "Against 10 measured levels of dangling bonds at Si and SiC under SiO₂, HSE06 was 0.58 eV off on average (28% of the gap). That failed our check, as it did no better between like cases than predicting no change. On Si its +1/0 levels were on average 0.31 eV too low (28%), and its 0/−1 levels 0.13 eV too high (12%). On SiC those of a C adatom over a second-layer C, which may not be the measured centre, were 2.01 eV too high (62%). Against 46 measured levels of main-group defects in bulk crystals, placed in the middle of such stacks' channels, HSE06 gave a value for 43, and was 0.13 eV off on average (7% of the gap). That missed our marks, but beat predicting no change between like cases. Against 24 measured levels of transition metals placed likewise, HSE06 was 0.18 eV off on average (13% of the gap). That passed our check. Against 7 measured valence offsets of heterojunctions, HSE06 was 0.12 eV off on average (23% of their size). That missed our marks, but beat predicting no change between like cases. HSE06's isotropic hyperfine couplings were a median of 22% from 9 measured ones. That missed our marks, but beat predicting no change between like cases. This stack's HSE06 barrier for holes from Si₀.₇₅Ge₀.₂₅ into Si, as a mean over its interfaces, is 0.04 eV (21%) over the median of 4 laboratories' measurements. A 4×4 k-mesh moved r²SCAN's formation energies of seven defects by up to 0.03 eV (about 1%) in a stack on Si that is 12 Å wide, and a Si vacancy's by 0.18 eV (about 5%) in one of 11 Å. The search for forms had one round unless the method says two, and it can miss a lower one, above all in a glass. After one round, a harder search put some charge over 0.1 eV lower in r²SCAN in 18 of 70 random defects, by 0.55 eV on average (19% of those formation energies) and up to 1.3. After two, a third round did so in 8 of 50 others, by 0.47 eV on average (23% of those formation energies) and up to 1.0. A state with fewer than two unpaired electrons had our DFT code's light search for lower electronic states, and its standard one lowered none of 180 such states. In 139 defects, VASP's r²SCAN levels on the same structures differed by 0.02 eV on average (0.8% of the first layer's HSE06 gap).", "notes": ["Other charges were tried only in r²SCAN, which gave none that HSE06 took up. This cell can't show a shallow level."], "conventions": "Edges, levels and orbitals count from each functional's own valence edge of Si₀.₇₅Ge₀.₂₅, where that layer comes nearest to the defect. A formation energy has the Fermi level there, and exchanges atoms with grey Sn and Si. A solid element has its r²SCAN structure, a dense k-mesh, and no spin unless it's Cr, Mn, Fe, Co or Ni. A hybrid's energy for a metal is a doubtful zero, as the program often warned there of an unstable state, and its search lowered Co and Ni by 0.1 to 0.3 eV an atom. Atoms keep their numbers in the clean stack. The near atoms' places count from the defect's centre, with z across the layers. Each is at its periodic image nearest that, so a bond may cross the cell's edge. An IAO charge is an atom's charge in our DFT code's intrinsic atomic orbitals.", "the_site_in_the_clean_stack_in_HSE06": {"atoms": [{"atom": "Si140", "bonds_angstrom": ["Si 2.354", "Si 2.355", "Si 2.359", "Si 2.362"], "bond_angles_degrees": [108.4, 109.5, 109.5, 109.5, 109.8, 110.1], "iao_charge": 0.0}]}, "band_edges_eV": {"HSE06": {"Si₀.₇₅Ge₀.₂₅": {"valence": 0.0, "conduction": 0.91}, "Si": {"valence": -0.26, "conduction": 0.86}}, "HISS": {"Si₀.₇₅Ge₀.₂₅": {"valence": 0.0, "conduction": 1.17}, "Si": {"valence": -0.28, "conduction": 1.12}}, "TASK": {"Si₀.₇₅Ge₀.₂₅": {"valence": 0.0, "conduction": 0.83}, "Si": {"valence": -0.25, "conduction": 0.75}}, "r²SCAN": {"Si₀.₇₅Ge₀.₂₅": {"valence": 0.0, "conduction": 0.57}, "Si": {"valence": -0.24, "conduction": 0.52}}, "G₀W₀ from HSE06, in the bulk crystal, on HSE06's scale, with no like correction to the defect's levels": {"known_error": "G₀W₀'s edges aren't shown to be better than the hybrids'. It has no vertex terms or vibrations, its gap of Si is 1.41 eV, or 26% over the 1.12 measured at room temperature, and a start from r²SCAN made seven crystals' gaps 6 to 15% narrower.", "Si₀.₇₅Ge₀.₂₅": {"valence": -0.55, "conduction": 0.62}, "Si": {"valence": -0.81, "conduction": 0.6}}}, "lowest held charges as the Fermi level rises through the gap of Si₀.₇₅Ge₀.₂₅": {"HSE06": ["0"], "HISS": ["0"], "TASK": ["0"], "r²SCAN": ["0"]}, "charge_states": [{"charge": "0", "formation_energy_eV": {"HSE06": 0.59, "HISS": 0.54, "r²SCAN": 0.61}, "in_HSE06": {"net_spin_moment_mu_B": 0, "atoms": [{"atom": "Sn241", "bonds_angstrom": {"Si130": 2.531, "Si150": 2.531, "Si145": 2.535, "Si125": 2.537}, "bond_angles_degrees": [108.4, 109.3, 109.5, 109.6, 109.9, 110.2], "iao_charge": 0.14}], "new_bonds_angstrom": {"Si125–Sn241": 2.54, "Si130–Sn241": 2.53, "Si145–Sn241": 2.53, "Si150–Sn241": 2.53}, "largest_move_of_a_host_atom_angstrom": {"within 5 Å": 0.18, "beyond": 0.04}, "included_correction_for_periodic_images_eV": 0.0, "near_atoms_angstrom": {"Sn241": [0.0, 0.0, 0.0], "Si130": [0.69, -1.97, -1.43], "Si150": [1.96, 0.64, 1.47], "Si145": [-1.96, -0.66, 1.46], "Si125": [-0.66, 1.96, -1.47], "Si131": [-1.23, 3.68, 0.01], "Si133": [3.69, 1.21, 0.0], "Si116": [1.22, 2.43, -2.78], "Si156": [1.23, 2.45, 2.77], "Si155": [-2.47, 1.21, 2.76], "Si152": [2.46, -1.24, 2.77], "Ge120": [-1.22, -2.49, -2.75], "Si135": [-3.7, -1.23, 0.01], "Si160": [-1.24, -2.47, 2.77], "Si115": [-2.48, 1.26, -2.75], "Si132": [1.23, -3.71, 0.02], "Si112": [2.47, -1.26, -2.77]}}, "change of HSE06's formation energy in a cell of twice the area, eV": 0.0}], "charges_tried_and_not_held": {"r²SCAN": {"+2": "a hole lay in the stack's own filled states, wholly or in part", "+1": "a hole lay in the stack's own filled states, wholly or in part"}}, "agreement_of_the_functionals": {"formation_energies_of_one_sign": "1 of 1"}, "run_times": ["r²SCAN relaxation in our DFT code (240 atoms): 38 s on 16 vCPUs (AMD EPYC).", "search of the defect's forms with the learned potential PET-MAD, 2 runs (240 atoms): 192 to 256 s each on 16 vCPUs (AMD EPYC).", "r²SCAN single point with a search for lower states in our DFT code (240 atoms): 121 s on 16 vCPUs (AMD EPYC).", "r²SCAN rough single points on the proposed forms in our DFT code (240 atoms): 93 s on 16 vCPUs (AMD EPYC 9755).", "r²SCAN relaxation in our DFT code, 7 runs (240 atoms): 10 to 17 s each on one H100.", "relaxations with a learned potential, and not DFT, 2 runs (240 atoms): 4 to 8 s each on one shared H100.", "r²SCAN single point with a search for lower states in our DFT code (240 atoms): 12 s on one H100.", "HSE06 relaxation in our DFT code, 2 runs (240 to 480 atoms): 15 to 34 s each on one H200.", "HSE06 single point with a search for lower states in our DFT code (240 atoms): 36 s on one H200.", "HSE06 relaxation in our DFT code, 2 runs (240 to 480 atoms): 15 to 43 s each on one H100.", "HSE06 single point with a search for lower states in our DFT code (240 atoms): 38 s on one H100.", "HISS single point with a search for lower states in our DFT code (240 atoms): 56 s on one H100.", "HISS single point with a search for lower states in our DFT code (240 atoms): 59 s on one H200.", "TASK single point with a search for lower states in our DFT code (240 atoms): 13 s on one H100.", "TASK single point with a search for lower states in our DFT code (240 atoms): 140 s on 16 vCPUs (AMD EPYC)."]}